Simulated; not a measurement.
{"formula": "Ca2PuTiN4", "space_group": "P2/m", "property": "orbital make-up of the electronic states", "method": {"name": "r²SCAN, with Löwdin's projections of the states", "program": "our DFT code", "known_error": "In our tests on 61 crystals, our DFT code and VASP agreed within 0.05 eV on a centre and 1 point on a share nine times in ten, but another choice of orbitals often changes a share by 10 to 60% of itself, and typically moves a centre by 0.1 eV, or by 0.3 for an early metal's d and 0.7 for a metal's p."}, "notes": ["Our DFT code projects the states on free atoms' orbitals, made orthogonal by Löwdin's method, and our own script averages over energy, so counts and shares are approximate.", "A shell's centre is the mean energy of the middle 80% of its filled states, over all its element's atoms, and its marks are the means around their 10% and 90% points. Its count includes its share of the bonds, so a formally empty shell has one too.", "What a shell has below the lowest energy that is counted, as in the 2s bands of N, O and F, is left out, so its count can be short.", "Energies are from the Fermi level, and states are counted down to −12 eV. A shell may have gaps between its marks, so its centre is a mean and needn't be a level. Weight in a distant band can pull a mark far out, and the centre too.", "In reality the 5f states of Pu are much changed by spin–orbit coupling and by correlation, which are left out, so their figures are only a rough guide.", "Densities of states are of both spins, and are converged to about 5%, except beside narrow peaks and in dips. Those at the Fermi level are averaged over about 0.1 eV, so beside a steep edge they take in its tail.", "The rest of the states lies in shells that aren't named, such as most elements' outer s, or in no orbital, as between the atoms. Most metals' empty p shells aren't projected on, so their neighbours' counts and shares take in part of that weight.", "The empty d shell of Ca is projected on for the shares, and not for the counts.", "The d shells of Ca and Pu are wide enough to take in part of the neighbours' states, so their weight in the filled states and at the Fermi level can be too high.", "The remaining notes are on the crystal's structure and ground state.", "A partly filled 5f shell has several states in r²SCAN, and a calculation can end in one that is up to 0.1 eV per atom above the lowest, with another gap and another ranking of the magnetic orders. In our tests, r²SCAN's volumes for metals with moments on plutonium ran from 6% too small to 10% too large.", "The ground state's moments on plutonium are the spins alone, without the orbital moments that spin–orbit coupling brings. The real moments on plutonium, and their order, may be quite different, and in many such metals they vanish.", "DFT can miss strong correlation in the 5f bands of plutonium, so the real states at the Fermi level may be quite different.", "r²SCAN can give a metal moments that are too large, or that the real one lacks, and can choose the wrong order."], "caution": "The crystal's structure or ground state is in some doubt; see the notes after the results.", "values": {"filled_shells": {"Pu 6d": {"electrons_per_atom": 1.7, "centre_eV": -3.74, "lower_mark_eV": -5.0, "upper_mark_eV": -2.3}, "Pu 5f": {"electrons_per_atom": 5.0, "centre_eV": -1.35, "lower_mark_eV": -3.3, "upper_mark_eV": -0.4}, "Ti 3d": {"electrons_per_atom": 2.2, "centre_eV": -3.23, "lower_mark_eV": -4.4, "upper_mark_eV": -1.4}, "N 2p": {"electrons_per_atom": 4.2, "centre_eV": -3.08, "lower_mark_eV": -4.5, "upper_mark_eV": -1.7}}, "states_at_the_fermi_level_per_eV_per_atom": 0.065, "mean_states_per_eV_per_atom_in_ranges_from_the_fermi_level": {"−1.5 to 0 eV": 0.36, "−0.3 to 0 eV": 0.17, "0 to 0.3 eV": 0.15, "0 to 1.5 eV": 0.47}, "shares_at_the_fermi_level_percent": {"Pu 5f": 50, "N 2p": 18, "Ti 3d": 16, "Ca 3d": 11, "Pu 6d": 3, "the rest": 2}, "states_at_the_fermi_level_per_eV_per_atom_of_its_element": {"Ca 3d": 0.027, "Pu 6d": 0.017, "Pu 5f": 0.26, "Ti 3d": 0.081, "N 2p": 0.024}}, "structure": {"cell": {"a": 5.721, "b": 3.329, "c": 5.859, "beta": 108.42}, "sites": [["Ca", "1a", 0, 0, 0], ["Ca", "1e", 0.5, 0.5, 0], ["Pu", "1f", 0, 0.5, 0.5], ["Ti", "1g", 0.5, 0, 0.5], ["N", "2m", 0.2594, 0, 0.7125], ["N", "2n", 0.2731, 0.5, 0.2888]], "relaxed_in": "r²SCAN", "starting_structure": "a calculated one from the Alexandria database"}, "ground_state": {"method": "r²SCAN", "program": "our DFT code", "energy_above_hull_meV_per_atom": 73, "magnetic_order": "ferromagnetic", "kind_of_order_is_decided_in_this_method": false}, "notes_on_the_results": {"notes": ["Within 1.5 eV of the Fermi level the density of states, per eV and atom and averaged over about 0.1 eV, is highest (0.87) at the upper end of that range. Within 1.5 eV of the Fermi level it is lowest (0.065) at the Fermi level.", "The remaining notes are on the crystal's structure and ground state.", "The magnetic order is undecided, since the lowest states are too close to rank with confidence.", "The ground state's bands, in r²SCAN, touch or overlap only slightly, and that functional can close a real gap.", "Spin–orbit coupling takes the ground state's density of states at the Fermi level from 0.07 to 0.19 per eV per atom."]}, "run_times": {"this_property": ["Our DFT code, r²SCAN single point with density of states, 2 runs (8 atoms, 539 k-points, 2,880-point k-mesh for the density of states, spin-polarised): 2.5 to 3.0 min each on 16 vCPUs (Intel Xeon).", "Of these, the runs added for the analysis of the shells (methods run: r²SCAN) used 41 vCPU-minutes.", "Of these, the runs added for the analysis of the Fermi level (methods run: r²SCAN) used 49 vCPU-minutes.", "A calculation may also rest on runs that weren't added for it."]}}